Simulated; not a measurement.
{"formula": "Ti2VAg", "space_group": "P4/mmm", "property": "orbital make-up of the electronic states", "method": {"name": "r²SCAN, with Löwdin's projections of the states", "program": "our DFT code", "known_error": "In our tests on 61 crystals, our DFT code and VASP agreed within 0.05 eV on a centre and 1 point on a share nine times in ten, but another choice of orbitals often changes a share by 10 to 60% of itself, and typically moves a centre by 0.1 eV, or by 0.3 for an early metal's d and 0.7 for a metal's p."}, "notes": ["Our DFT code projects the states on free atoms' orbitals, made orthogonal by Löwdin's method, and our own script averages over energy, so counts and shares are approximate.", "A shell's centre is the mean energy of the middle 80% of its filled states, over all its element's atoms, and its marks are the means around their 10% and 90% points. Its count includes its share of the bonds, so a formally empty shell has one too.", "Energies are from the Fermi level, and states are counted down to −12 eV, or −17 for Ti 3d and V 3d. A shell may have gaps between its marks, so its centre is a mean and needn't be a level. Weight in a distant band can pull a mark far out, and the centre too.", "Densities of states are of both spins, and are converged to about 5%, except beside narrow peaks and in dips. Those at the Fermi level are averaged over about 0.1 eV, so beside a steep edge they take in its tail.", "The rest of the states lies in shells that aren't named, such as most elements' outer s, or in no orbital, as between the atoms. Most metals' empty p shells aren't projected on, so their neighbours' counts and shares take in part of that weight.", "The remaining notes are on the crystal's structure and ground state.", "r²SCAN can give a metal moments that are too large, or that the real one lacks, and can choose the wrong order."], "caution": "The crystal's structure or ground state is in some doubt; see the notes after the results.", "structure": {"cell": {"a": 3.103, "c": 6.792}, "sites": [["Ti", "2g", 0, 0, 0.2246], ["V", "1c", 0.5, 0.5, 0], ["Ag", "1d", 0.5, 0.5, 0.5]], "relaxed_in": "r²SCAN", "starting_structure": "a calculated one from the Alexandria database"}, "values": {"filled_shells": {"Ti 3d": {"electrons_per_atom": 2.9, "centre_eV": -1.35, "lower_mark_eV": -3.5, "upper_mark_eV": -0.3}, "V 3d": {"electrons_per_atom": 4.0, "centre_eV": -1.33, "lower_mark_eV": -2.5, "upper_mark_eV": -0.4}, "Ag 4d": {"electrons_per_atom": 9.7, "centre_eV": -5.42, "lower_mark_eV": -6.0, "upper_mark_eV": -4.5}}, "states_at_the_fermi_level_per_eV_per_atom": 0.71, "mean_states_per_eV_per_atom_in_ranges_from_the_fermi_level": {"−1.5 to 0 eV": 1.11, "−0.3 to 0 eV": 0.91, "0 to 0.3 eV": 0.73, "0 to 1.5 eV": 1.0}, "shares_at_the_fermi_level_percent": {"Ti 3d": 52, "V 3d": 23, "Ag 4d": 2, "the rest": 23}, "states_at_the_fermi_level_per_eV_per_atom_of_its_element": {"Ti 3d": 0.73, "V 3d": 0.66, "Ag 4d": 0.062}}, "ground_state": {"method": "r²SCAN", "program": "our DFT code", "energy_above_hull_meV_per_atom": 43, "magnetic_order": "ferromagnetic", "kind_of_order_is_decided_in_this_method": false}, "notes_on_the_results": {"notes": ["Within 1.5 eV of the Fermi level the density of states, per eV and atom and averaged over about 0.1 eV, is highest (1.55) at −0.85 eV. It stays above half of that from −2.18 to −0.08 eV, which reaches beyond those 1.5 eV. Within 1.5 eV of the Fermi level it is lowest (0.70) at +0.05 eV.", "The remaining notes are on the crystal's structure and ground state.", "The magnetic order is undecided, since the lowest states are too close to rank with confidence."]}, "run_times": {"this_property": ["Our DFT code, r²SCAN single point with density of states (4 atoms, 726 k-points, 4,410-point k-mesh for the density of states, spin-polarised): 98 s on 4 vCPUs (Intel Xeon)."]}}